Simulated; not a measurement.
{"formula": "Sm2Co5B2", "space_group": "Cmcm", "property": "Bader charges", "method": {"name": "r²SCAN, with Bader's analysis of the density", "program": "our DFT code", "known_error": "In our tests on ten compounds of lanthanides with 4f in the core, our DFT code's charge on the lanthanide was 0.03 to 0.08 e higher than VASP's, and no other element's differed by more."}, "notes": ["Sites are numbered by element in the order of the structure's list, and are given only where an element's atoms differ by 0.05 e or more.", "A Bader charge is not an oxidation state: in a salt it's usually smaller, and in an alloy it also counts how the atoms share the space.", "Our own script averages the atoms' charges, and gives any maximum of the density on a bond between two like atoms of a non-metal or metalloid to those atoms.", "Electrons between the atoms, as in an electride, count as an atom's unless the density has a maximum there.", "The remaining notes are on the crystal's structure and ground state.", "Sm is calculated as trivalent, with its 4f electrons held in the core, so their moment and levels are left out. Its PAW file is pslibrary's, regenerated with an added f projector that was set by agreement with VASP.", "r²SCAN puts the magnetic metals Cr, Fe and Co too low in energy beside many of their compounds, so one that has been made can seem unstable, most of all where that element is among its competing phases.", "r²SCAN can give a metal moments that are too large, or that the real one lacks, and can choose the wrong order."], "caution": "The crystal's structure or ground state is in some doubt; see the notes after the results.", "structure": {"cell": {"a": 5.087, "b": 8.988, "c": 19.861}, "sites": [["Sm", "8f", 0, 0.3158, 0.1756], ["Sm", "8f", 0, 0.333, 0.0218], ["Co", "4a", 0, 0, 0], ["Co", "4c", 0, 0.8166, 0.25], ["Co", "8f", 0, 0.1776, 0.609], ["Co", "8g", 0.2491, 0.5681, 0.25], ["Co", "16h", 0.2454, 0.0673, 0.1054], ["B", "8f", 0, 0.0152, 0.6783], ["B", "8f", 0, 0.3489, 0.6754]], "relaxed_in": "r²SCAN", "starting_structure": "a calculated one from the Materials Project"}, "values": {"mean_charges_e": {"Sm": 1.31, "Co": -0.33, "B": -0.49}, "charges_of_unlike_sites_e": {"Sm1": 1.42, "Sm2": 1.2, "Co1": -0.54, "Co2": -0.14, "Co3": -0.4, "Co4": -0.16, "Co5": -0.37, "B1": -0.46, "B2": -0.52}, "mean_basin_volumes_Å3": {"Sm": 16.3, "Co": 12.8, "B": 8.4}}, "ground_state": {"method": "r²SCAN", "program": "our DFT code", "energy_above_hull_meV_per_atom": 68, "magnetic_order_without_4f_moments": "ferrimagnetic", "kind_of_order_is_decided_in_this_method": false}, "notes_on_the_results": {"notes": ["The remaining notes are on the crystal's structure and ground state.", "The crystal's relaxation began in space group P6_3/mmc with 36 atoms in the primitive cell, and didn't keep that symmetry.", "The magnetic order is undecided, since the lowest states are too close to rank with confidence.", "Against the structure on which the magnetic orders were first compared, the lowest one's relaxation strains the crystal by up to 1.1% and shifts atoms by up to 0.16 Å."]}, "run_times": {"this_property": ["Our DFT code, r²SCAN single point with Bader charges (36 atoms, 300 k-points, spin-polarised): 4.5 min on 16 vCPUs (AMD EPYC)."]}}